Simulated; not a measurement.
{"formula": "C14H13BrN2PdS", "space_group": "P-1", "property": "spin–orbit splittings at the band edges", "method": {"name": "r²SCAN with spin–orbit coupling", "program": "dft", "known_error": "In our tests on 11 semiconductors with no atom heavier than tellurium, r²SCAN's split-off energies were typically 5% under the measured ones (in Carrier and Wei, arXiv:cond-mat/0403409), while its gaps are usually too narrow, and its spin splittings have had only one test against measurement (Sakano et al., arXiv:1205.3005)."}, "notes": ["The bands, and so the gap, were made self-consistent with spin–orbit coupling, with no atom moved.", "The crystal has an inversion, which with time reversal keeps every level twofold, so no band's spins are split.", "Coordinates of k are in the reciprocal axes of the conventional cell."], "caution": "The crystal's structure or ground state is in some doubt; see the notes after the results.", "values": {"r²SCAN_gap_without_the_coupling_eV": 1.61, "r²SCAN_gap_with_the_coupling_eV": 1.6, "valence_top_at": "near k = (0.04, 0.04, −0.44)", "conduction_bottom_at": "Γ", "valence_spin_splitting_meV": 0, "valence_spin_splitting_coefficient_α_eV_Å": 0, "conduction_spin_splitting_meV": 0, "conduction_spin_splitting_coefficient_α_eV_Å": 0}, "structure": {"cell": {"a": 7.158, "b": 8.888, "c": 11.253, "alpha": 106.02, "beta": 93.71, "gamma": 98.32}, "sites": [["N", "2i", 0.2197, 0.0805, 0.0251], ["N", "2i", 0.2613, 0.9414, 0.9885], ["H", "2i", 0.0407, 0.169, 0.564], ["H", "2i", 0.0981, 0.3718, 0.5719], ["H", "2i", 0.1081, 0.4338, 0.378], ["H", "2i", 0.0658, 0.4769, 0.8729], ["H", "2i", 0.1427, 0.3555, 0.1529], ["H", "2i", 0.2227, 0.9803, 0.3993], ["H", "2i", 0.2153, 0.3864, 0.9566], ["H", "2i", 0.2799, 0.2616, 0.5912], ["H", "2i", 0.2399, 0.0817, 0.8061], ["H", "2i", 0.2461, 0.3757, 0.7994], ["H", "2i", 0.2953, 0.9608, 0.5873], ["H", "2i", 0.3759, 0.6912, 0.5226], ["H", "2i", 0.419, 0.5459, 0.6797], ["Pd", "2i", 0.2895, 0.8174, 0.1087], ["C", "2i", 0.1428, 0.2566, 0.5394], ["C", "2i", 0.1375, 0.3163, 0.3329], ["C", "2i", 0.1593, 0.211, 0.4028], ["C", "2i", 0.1547, 0.2728, 0.2068], ["C", "2i", 0.2012, 0.0602, 0.344], ["C", "2i", 0.1953, 0.122, 0.1492], ["C", "2i", 0.2192, 0.0126, 0.2185], ["C", "2i", 0.2073, 0.4489, 0.8859], ["C", "2i", 0.2777, 0.9646, 0.7767], ["C", "2i", 0.2937, 0.8802, 0.8639], ["C", "2i", 0.3061, 0.8951, 0.6548], ["C", "2i", 0.3438, 0.7283, 0.8281], ["C", "2i", 0.3524, 0.7432, 0.6185], ["C", "2i", 0.3741, 0.6609, 0.7054], ["S", "2i", 0.3847, 0.6275, 0.9415], ["Br", "2i", 0.3336, 0.6865, 0.27]], "relaxed_in": "r²SCAN+rVV10", "starting_structure": "a measured one from the Crystallography Open Database"}, "ground_state": {"method": "r²SCAN+rVV10", "program": "dft", "energy_above_hull_meV_per_atom": 255, "magnetic_order": "none"}, "notes_on_the_results": {"notes": ["Without the coupling, neither edge is a threefold level that lies clear of the other bands, so no split-off energy is given.", "The remaining notes are on the crystal's structure and ground state.", "In our tests on crystals of molecules, so narrow a gap in r²SCAN+rVV10 was typically 25 to 40% narrower than HSE06's."]}, "run_times": {"this_property": ["r²SCAN single point, 2 runs (64 atoms): 7 s (18 k-points) and 20 s (72 k-points) on 16 vCPUs (AMD EPYC).", "r²SCAN single point with band energies, 3 runs (64 atoms, 18 k-points): from 8 s (bands at 15 k-points) to 33 s (bands at 30 k-points) on 16 vCPUs, summing to 65 s.", "r²SCAN+SOC single point with band energies (64 atoms, 18 k-points, with a search for the band edges over many further k-points): 26 s on 16 vCPUs (AMD EPYC).", "Together these used 31 vCPU-minutes."]}}